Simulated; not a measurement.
{"formula": "Na2In(CO3)(PO4)", "space_group": "P2_1/m", "property": "refractive index and optical absorption", "method": {"name": "r²SCAN by independent particles, moved to HSE06's gap, without excitons, local fields, phonons or spin–orbit coupling", "program": "dft", "known_error": "In our tests on 54 crystals with direct gaps over 1.2 eV, it missed the refractive index measured below the gap by 3% on average, while Abbe numbers were about a quarter too high, and absorption near the edge was often only half the measured."}, "notes": ["The remaining notes are on the crystal's structure and ground state.", "The gap in r²SCAN is typically 20 to 30% too narrow, by our tests."], "structure": {"cell": {"a": 5.211, "b": 6.726, "c": 9.098, "beta": 89.16}, "sites": [["Na", "4f", 0.2337, 0.0028, 0.2149], ["In", "2e", 0.2177, 0.25, 0.6345], ["C", "2e", 0.2752, 0.25, 0.921], ["P", "2e", 0.7172, 0.25, 0.4218], ["O", "2e", 0.048, 0.25, 0.8642], ["O", "2e", 0.3154, 0.25, 0.0558], ["O", "2e", 0.4178, 0.25, 0.4296], ["O", "2e", 0.4659, 0.25, 0.8237], ["O", "2e", 0.8159, 0.25, 0.5815], ["O", "4f", 0.1855, 0.5658, 0.6606]], "relaxed_in": "r²SCAN", "starting_structure": "a calculated one from the Materials Project"}, "values": {"refractive_index_at_long_wavelengths": 1.56, "electronic_permittivity": 2.44, "refractive_index_at_589_nm": 1.58, "refractive_index_at_589_nm_by_polarisation": {"along b": 1.53, "along a": 1.58, "along c": 1.61}, "birefringence_at_long_wavelengths": 0.075, "birefringence_at_589_nm": 0.078, "abbe_number": 62, "onset_of_direct_absorption_at_1_per_μm_eV": 6.23, "onset_above_band_gap_eV": 1.32, "onset_of_direct_absorption_at_10_per_μm_eV": 7.37, "direct_absorption_at_589_nm_per_μm": 0, "efficiency_of_an_ideal_solar_cell_0.5_μm_thick_by_direct_absorption_percent": 0.0}, "ground_state": {"method": "r²SCAN", "program": "dft", "energy_above_hull_meV_per_atom": 20, "magnetic_order": "none"}, "notes_on_the_results": {"notes": ["Every transition is moved up by 1.22 eV, which makes the least direct gap 4.91 eV, as in HSE06. That is also its band gap.", "The transition across r²SCAN's least direct gap, at Γ, is forbidden or nearly so: its Kane energy 2|p|²/m is under 0.01 eV. The first transition at that point whose mean Kane energy is 1 eV or more lies 2.29 eV higher.", "Direct absorption that is under 1 per μm, but can still matter in a thick piece, begins at the least direct gap of 4.91 eV.", "Some polarisation reaches 1 per μm at 6.02 eV, and at 6.34 eV all of them do, a spread of 0.32 eV. The first polarisation lies at 30° from a and the last along b, 90° apart.", "Up to 12 eV, the mean ε₂, smoothed by 0.1 eV, has peaks of 1.4 at 7.7 eV and 3.7 at 9.3 eV.", "The onsets share the error of HSE06's gap. In our tests on crystals other than halides to which it gave 4 to 6 eV, HSE06 missed 14 measured band gaps by 0.4 eV on average, nearly always too narrow, and 28 edges of absorption by as much, either way."]}, "run_times": {"this_property": ["HSE06 single point with band energies (24 atoms, 16 k-points, bands at 4 k-points): 21 s on 16 vCPUs (Intel Xeon).", "r²SCAN single point with independent-particle optics (24 atoms, 48 k-points, 24-point k-mesh for the optics, 152 bands, k·p interpolation between the k-points): 81 s on 4 vCPUs (Intel Xeon).", "r²SCAN single point with independent-particle optics (24 atoms, 48 k-points, 1 k-point for the optics, 41 empty bands): 33 s on 4 vCPUs (Intel Xeon).", "Together these used 13 vCPU-minutes."]}}